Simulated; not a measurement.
{"formula": "BaAu4Si", "space_group": "Cmcm", "property": "band gap", "method": {"name": "HSE06, without phonons or spin–orbit coupling", "program": "dft", "known_error": "In our tests HSE06 closed several narrow gaps, of up to 0.3 eV, and an optical one of 0.75 eV. A zero can also be false where the real crystal has a lower symmetry."}, "structure": {"cell": {"a": 4.635, "b": 20.242, "c": 5.793}, "sites": [["Ba", "4c", 0, 0.3771, 0.25], ["Au", "4a", 0, 0, 0], ["Au", "4c", 0, 0.5543, 0.25], ["Au", "8f", 0, 0.2091, 0.0029], ["Si", "4c", 0, 0.1065, 0.25]], "relaxed_in": "r²SCAN", "starting_structure": "a calculated one from the Alexandria database"}, "values": {"band_gap_eV": 0.0, "band_gap_with_spin_orbit_eV": null}, "ground_state": {"method": "r²SCAN", "program": "dft", "energy_above_hull_meV_per_atom": 95, "band_gap_eV": 0.0, "band_gap_with_spin_orbit_eV": 0.0, "magnetic_order": "none"}, "notes_on_the_results": {"notes": ["HSE06 with spin–orbit coupling wasn't run, since so plain a metal would have no gap with it either."]}, "run_times": {"this_property": ["HSE06 single point with band energies (12 atoms, 72 k-points, bands at 11 k-points): 52 s on 16 vCPUs (AMD EPYC)."]}}